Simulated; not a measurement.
{"material": "amorphous SiO₂/largely crystalline HfO₂ with an oxide layer of 75% P and 25% Li", "family": "dipole layers between amorphous silica and largely crystalline hafnia", "design": {"dopant": "Li", "codopant": "P", "share": 75}, "added_cations_1e14_per_cm2": {"Li": 1.81, "P": 5.44}, "method": "Learned potentials made this structure. NEP89 quenched the two films, and PET-MAD relaxed them, and then, with every mass set to 25 u, melted the middle of the stack at 5000 K, held it at 3200 K for 4.5 ps, cooled it to 1400 K in 9 ps and then to 100 K, and relaxed it. r²SCAN at 500 eV (PAW, Γ point, dipole correction) then relaxed it for up to 12 steps, towards 0.12 eV/Å. Atoms tagged 0 stayed where the potentials put them, and those tagged 2 moved as one body. The undoped stacks' and crystalline oxides' values were calculated beforehand in the DFT code, with the same PAW files. A threshold shift is the vacuum step of a blank, which is the same stack with a layer of HfO₂, less this stack's. In trials with P alone, no chain of bonds joined the silica to the hafnia in 3 of 16 cells. The shift of such a cell is that of two separate faces with the oxide between them, and not of a bonded gate stack.", "check_against_measurements": "This method missed its check: for six elements, differences between mean shifts were 0.32 V off, where 0.25 was allowed and predicting no change gives 0.44. That supports a large change's direction, and not its size. The other quantities are unchecked. No measured shift was compared for Li. No measured shift was compared for P.", "limits": "There is no silicon channel, gate metal or fixed charge, and the layer was put at the interface by hand. The potentials have no explicit long-range electrostatics. PET-MAD's energies favour large dipoles more than r²SCAN's do, so it probably exaggerates differences between layers. The slab's free faces can set its gap. The melt's height is fixed by an assumed volume for each oxide, which the added thickness mostly repeats.", "note": "This is one small glass. Its step scatters from glass to glass by 0.6 to 1.2 V, depending on the layer, so only the mean of many is a prediction. A state's shares are as the DFT code divides it among the atoms, and another division would give other shares.", "zero_of_the_shifts": "The blank only adds HfO₂ to HfO₂, which should shift nothing, yet its vacuum step lies 0.26 ± 0.05 V from that of the stack with no layer, for an unknown cause. So the zero of these shifts is unsure by about that much, and those from the blank were mostly more negative than the measured ones.", "threshold_shift_of_all_cells_V": {"mean": -0.681, "standard_error": 0.123, "cells": 127, "mean_from_the_stack_with_no_layer": -0.417}, "r2SCAN": {"vacuum_step_hafnia_less_silica_eV": -1.113, "slab_gap_eV": 3.873, "highest_filled_state_shares": {"O": 0.96, "Si": 0.0, "Hf": 0.04, "P": 0.0, "Li": 0.0}, "lowest_empty_state_shares": {"O": 0.42, "Si": 0.0, "Hf": 0.57, "P": 0.01, "Li": 0.0}, "threshold_shift_V": -0.177, "largest_force_left_eV_per_angstrom": 0.096, "dopants": {"Li": {"effective_coordination_number": 3.21, "oxygen_bond_angstrom": 2.044, "share_of_its_oxygens_on_Si": 0.75, "share_of_its_oxygens_on_Hf": 0.0}, "P": {"effective_coordination_number": 3.92, "oxygen_bond_angstrom": 1.533, "share_of_its_oxygens_on_Si": 0.17, "share_of_its_oxygens_on_Hf": 0.65}}, "Si_O_Si_bridges": 45, "oxygens_on_one_Si": 7, "O_O_bonds": 0}, "structure_from_the_learned_potentials": {"cell_angstrom": [10.5, 10.5, 30.0], "elements": "O O O Si O Si Si Si Si O O O Si O O Si O O Si O Si O O Si O Si O Si O Si O O O O O Si O O Si O Si O O O O O O Si O O O O O O O Si O Si Si Si Si O Si O O O O O Si O O O O Hf O Hf Hf O O O O O O O O O Hf Hf O O O Hf O Hf O O O O Hf O Hf O O O Hf O Hf Hf O O O O Hf Hf Hf O Hf Hf O Hf O O O Hf Hf Hf O O O Hf O Hf O O O O O O O O Hf O O O O O O P O O Li P O P O O Li P O O O O O O O O P P", "tags": "101001111001011111000011000010001111110101010010000100011110101101010100221221221222211121211122222122112111212212211112111122121221112121111222111111111111111111111111", "positions_angstrom": [[3.167, 5.598, 10.148], [8.64, 5.703, 7.771], [2.013, 9.724, 9.365], [5.654, 4.928, 6.962], [6.681, 10.021, 9.071], [5.368, 0.369, 8.879], [0.74, 4.109, 12.25], [3.99, 6.686, 11.02], [1.804, 4.94, 9.486], [6.353, 4.644, 8.408], [8.553, 8.902, 7.653], [9.659, 4.376, 12.521], [1.719, 0.686, 8.752], [7.542, 1.177, 11.606], [8.043, 6.259, 12.014], [8.96, 0.428, 11.452], [4.846, 0.885, 10.306], [10.123, 1.485, 11.559], [2.967, 1.622, 6.183], [2.766, 3.223, 5.872], [8.082, 9.222, 9.15], [2.188, 3.916, 8.241], [7.678, 7.865, 9.996], [1.305, 1.35, 11.753], [8.873, 7.211, 5.624], [7.969, 4.474, 8.618], [9.904, 9.843, 5.612], [2.728, 4.519, 6.826], [1.432, 5.337, 13.085], [0.227, 0.651, 6.153], [0.451, 7.987, 6.994], [4.494, 1.259, 5.69], [7.643, 2.334, 14.061], [9.088, 10.085, 10.065], [8.548, 4.518, 10.086], [3.272, 8.803, 9.034], [1.518, 1.555, 10.082], [6.759, 8.418, 12.484], [8.563, 2.838, 6.23], [2.922, 0.998, 12.013], [8.208, 5.837, 6.201], [7.071, 3.791, 12.02], [2.876, 1.287, 7.777], [5.351, 1.957, 12.697], [8.455, 3.114, 7.844], [5.592, 3.574, 6.096], [3.329, 6.861, 12.534], [9.53, 8.482, 6.44], [0.432, 0.506, 7.769], [6.58, 5.996, 6.153], [1.726, 0.815, 5.491], [3.765, 8.197, 10.454], [4.114, 5.325, 7.087], [0.811, 6.047, 8.78], [7.326, 1.817, 5.815], [6.979, 7.307, 11.351], [4.717, 9.926, 12.639], [4.479, 0.876, 11.885], [5.898, 9.267, 13.568], [1.43, 6.865, 7.528], [6.93, 2.307, 12.625], [1.761, 5.754, 6.377], [8.33, 4.698, 11.667], [0.969, 4.283, 10.662], [8.563, 4.352, 5.545], [5.595, 6.487, 11.044], [5.712, 1.647, 7.929], [4.383, 9.697, 8.29], [5.797, 2.002, 6.358], [0.208, 8.142, 13.608], [2.737, 7.598, 8.158], [9.898, 2.016, 5.849], [8.145, 2.991, 22.696], [9.618, 9.99, 24.08], [3.566, 7.221, 17.266], [9.62, 2.99, 24.08], [1.781, 8.24, 22.977], [6.237, 5.043, 17.847], [0.414, 4.738, 24.448], [2.894, 6.49, 22.692], [2.852, 6.171, 14.902], [5.615, 6.492, 22.498], [8.473, 1.241, 24.509], [3.222, 4.74, 24.506], [8.143, 6.493, 22.696], [1.617, 4.697, 20.916], [5.326, 9.991, 20.51], [0.465, 6.307, 20.341], [0.414, 8.24, 24.451], [5.96, 3.146, 16.171], [5.614, 9.99, 22.499], [2.553, 8.355, 18.751], [3.975, 4.462, 17.051], [7.986, 1.169, 19.158], [0.368, 2.989, 22.492], [5.662, 1.239, 24.455], [2.896, 2.99, 22.692], [8.474, 8.242, 24.509], [4.368, 2.989, 24.082], [3.305, 9.807, 17.403], [7.031, 1.241, 22.984], [3.221, 1.241, 24.506], [1.572, 6.5, 18.638], [6.793, 8.691, 20.679], [7.033, 4.741, 22.982], [8.3, 0.784, 16.923], [7.85, 7.884, 19.224], [10.057, 10.236, 16.943], [0.365, 9.989, 22.493], [7.423, 6.097, 20.023], [0.366, 6.49, 22.494], [8.474, 4.742, 24.508], [5.346, 7.443, 16.372], [7.029, 8.241, 22.986], [1.783, 4.738, 22.977], [1.509, 1.108, 20.874], [2.283, 5.618, 16.77], [6.909, 1.378, 15.602], [7.775, 2.923, 18.459], [4.365, 9.989, 24.083], [9.84, 4.585, 19.818], [9.668, 1.458, 20.102], [8.906, 9.823, 18.892], [8.073, 4.814, 18.76], [1.782, 1.24, 22.976], [9.619, 6.49, 24.08], [4.069, 8.666, 19.894], [5.663, 4.739, 24.453], [0.732, 1.411, 16.959], [4.366, 6.488, 24.083], [5.617, 2.989, 22.498], [0.097, 9.862, 20.333], [8.6, 6.568, 15.226], [8.899, 6.369, 17.745], [3.221, 8.24, 24.504], [1.555, 8.281, 20.714], [0.413, 1.241, 24.448], [6.79, 0.998, 20.706], [10.304, 10.3, 14.902], [0.948, 9.674, 18.52], [0.65, 2.911, 20.419], [2.893, 9.99, 22.693], [8.142, 9.991, 22.696], [5.661, 8.24, 24.458], [3.222, 1.796, 17.096], [5.24, 0.539, 16.477], [5.172, 8.342, 14.671], [2.951, 5.601, 13.476], [1.086, 10.309, 12.711], [1.706, 2.939, 18.7], [9.482, 6.688, 13.542], [1.782, 2.455, 17.262], [5.635, 5.618, 15.595], [9.535, 6.818, 16.35], [1.648, 3.65, 16.354], [1.344, 2.715, 12.703], [2.794, 9.236, 12.538], [5.453, 4.491, 16.645], [9.637, 7.892, 20.277], [9.128, 9.873, 12.711], [6.769, 10.347, 14.355], [9.791, 8.307, 16.646], [6.601, 8.191, 17.668], [4.741, 0.752, 18.903], [3.851, 4.483, 13.208], [0.377, 6.105, 16.217], [10.441, 9.603, 13.528], [4.139, 0.558, 17.504]]}, "structure_after_r2SCAN": {"cell_angstrom": [10.5, 10.5, 30.0], "elements": "O O O Si O Si Si Si Si O O O Si O O Si O O Si O Si O O Si O Si O Si O Si O O O O O Si O O Si O Si O O O O O O Si O O O O O O O Si O Si Si Si Si O Si O O O O O Si O O O O Hf O Hf Hf O O O O O O O O O Hf Hf O O O Hf O Hf O O O O Hf O Hf O O O Hf O Hf Hf O O O O Hf Hf Hf O Hf Hf O Hf O O O Hf Hf Hf O O O Hf O Hf O O O O O O O O Hf O O O O O O P O O Li P O P O O Li P O O O O O O O O P P", "tags": "101001111001011111000011000010001111110101010010000100011110101101010100221221221222211121211122222122112111212212211112111122121221112121111222111111111111111111111111", "positions_angstrom": [[3.138, 5.574, 10.132], [8.64, 5.703, 7.771], [2.015, 9.726, 9.371], [5.654, 4.928, 6.962], [6.681, 10.021, 9.071], [5.368, 0.374, 8.895], [0.704, 4.105, 12.213], [4.0, 6.65, 10.962], [1.781, 4.922, 9.475], [6.353, 4.644, 8.408], [8.553, 8.902, 7.653], [9.634, 4.398, 12.518], [1.719, 0.686, 8.752], [7.549, 1.193, 11.461], [8.0, 6.246, 11.983], [8.972, 0.444, 11.371], [4.846, 0.846, 10.343], [10.125, 1.501, 11.518], [2.967, 1.622, 6.183], [2.766, 3.223, 5.872], [8.082, 9.222, 9.15], [2.188, 3.916, 8.241], [7.702, 7.837, 9.942], [1.307, 1.364, 11.744], [8.873, 7.211, 5.624], [7.969, 4.474, 8.618], [9.904, 9.843, 5.612], [2.728, 4.519, 6.826], [1.42, 5.366, 12.975], [0.227, 0.651, 6.153], [0.451, 7.987, 6.994], [4.494, 1.259, 5.69], [7.792, 2.181, 13.941], [9.125, 10.085, 10.007], [8.53, 4.494, 10.092], [3.271, 8.802, 9.033], [1.542, 1.56, 10.079], [6.654, 8.393, 12.324], [8.563, 2.838, 6.23], [2.926, 1.056, 12.046], [8.208, 5.837, 6.201], [7.049, 3.771, 12.04], [2.876, 1.287, 7.777], [5.411, 1.868, 12.744], [8.455, 3.114, 7.844], [5.592, 3.574, 6.096], [3.401, 6.802, 12.5], [9.53, 8.482, 6.44], [0.432, 0.506, 7.769], [6.58, 5.996, 6.153], [1.726, 0.815, 5.491], [3.753, 8.18, 10.454], [4.114, 5.325, 7.087], [0.811, 6.047, 8.78], [7.326, 1.817, 5.815], [6.954, 7.26, 11.251], [4.639, 9.889, 12.705], [4.47, 0.844, 11.924], [5.873, 9.156, 13.513], [1.43, 6.865, 7.528], [6.972, 2.254, 12.564], [1.761, 5.754, 6.377], [8.297, 4.685, 11.666], [0.921, 4.246, 10.623], [8.563, 4.352, 5.545], [5.598, 6.422, 10.89], [5.712, 1.647, 7.929], [4.381, 9.704, 8.301], [5.797, 2.002, 6.358], [0.204, 8.109, 13.451], [2.737, 7.598, 8.158], [9.898, 2.016, 5.849], [8.087, 2.703, 22.547], [9.561, 9.702, 23.931], [3.67, 7.029, 17.145], [9.562, 2.702, 23.931], [1.723, 7.952, 22.828], [6.424, 5.126, 17.304], [0.356, 4.45, 24.299], [2.836, 6.202, 22.544], [2.891, 6.024, 14.807], [5.557, 6.204, 22.35], [8.415, 0.954, 24.36], [3.164, 4.452, 24.358], [8.085, 6.205, 22.548], [1.561, 4.452, 20.774], [5.386, 9.72, 20.358], [0.48, 6.069, 20.166], [0.356, 7.953, 24.302], [6.079, 2.982, 15.957], [5.556, 9.702, 22.35], [2.582, 8.156, 18.588], [4.126, 4.319, 16.849], [7.89, 0.995, 18.995], [0.31, 2.702, 22.343], [5.605, 0.952, 24.307], [2.839, 2.702, 22.543], [8.416, 7.954, 24.36], [4.31, 2.701, 23.934], [3.355, 9.65, 17.296], [6.974, 0.954, 22.835], [3.163, 0.953, 24.357], [1.635, 6.276, 18.482], [6.777, 8.368, 20.552], [6.975, 4.453, 22.834], [8.344, 0.691, 16.83], [7.879, 7.657, 19.076], [10.088, 10.083, 16.85], [0.307, 9.701, 22.344], [7.394, 5.82, 19.787], [0.308, 6.203, 22.345], [8.417, 4.455, 24.359], [5.479, 7.124, 16.257], [6.972, 7.954, 22.837], [1.726, 4.451, 22.828], [1.411, 0.824, 20.724], [2.364, 5.421, 16.653], [6.994, 1.202, 15.436], [7.433, 2.782, 18.497], [4.307, 9.702, 23.934], [9.855, 4.346, 19.551], [9.622, 1.324, 19.802], [8.884, 9.606, 18.763], [8.08, 4.6, 18.534], [1.724, 0.953, 22.827], [9.561, 6.203, 23.931], [4.017, 8.498, 19.798], [5.605, 4.452, 24.304], [0.889, 1.168, 16.84], [4.308, 6.201, 23.934], [5.56, 2.702, 22.349], [0.082, 9.62, 20.191], [8.655, 6.473, 15.133], [9.006, 6.239, 17.63], [3.163, 7.952, 24.356], [1.53, 8.018, 20.552], [0.356, 0.953, 24.299], [6.831, 0.712, 20.63], [10.262, 10.217, 14.811], [0.961, 9.456, 18.396], [0.603, 2.673, 20.264], [2.835, 9.703, 22.544], [8.084, 9.703, 22.547], [5.604, 7.952, 24.309], [3.372, 1.638, 17.075], [5.239, 0.358, 16.154], [5.281, 8.175, 14.64], [2.952, 5.516, 13.36], [1.078, 10.299, 12.639], [1.784, 2.685, 18.634], [9.497, 6.648, 13.432], [1.906, 2.23, 17.194], [5.581, 5.379, 15.123], [9.638, 6.666, 16.234], [1.768, 3.442, 16.303], [1.293, 2.721, 12.709], [2.768, 9.174, 12.437], [5.54, 4.354, 16.265], [9.622, 7.637, 20.156], [9.117, 9.864, 12.61], [6.873, 10.186, 14.206], [9.977, 8.144, 16.5], [6.633, 8.045, 17.546], [5.071, 0.45, 18.625], [3.764, 4.355, 13.013], [0.434, 5.877, 16.068], [10.423, 9.57, 13.42], [4.271, 0.344, 17.304]]}, "run_times": ["melt and quench of 2 cells with the learned potential PET-MAD, 64 runs (168 atoms): 2,181 to 4,657 s each on 4 vCPUs (AMD EPYC, Intel Xeon).", "r²SCAN relaxation, 128 runs (168 atoms): 106 to 568 s each on 16 vCPUs (AMD EPYC, Intel Xeon).", "HSE06 single point, 4 runs (168 atoms): 390 to 736 s each on 16 vCPUs (AMD EPYC, Intel Xeon)."]}